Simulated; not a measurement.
{"material": "amorphous Ti₀.₇Si₀.₃O₂ on monolayer MoS₂", "family": "amorphous insulators on monolayer channels", "design": {"channel": "MoS2", "host": "Ti", "guest": "Si", "share": 0.3, "nitrogen": 0}, "what": "one periodic stack of amorphous Ti₀.₇Si₀.₃O₂ and monolayer MoS₂, with two interfaces", "formula": "Mo12Ti28H8O84S24Si12", "method": "A stack is periodic, with one perfect trigonal prismatic sheet of 12 formula units between the two faces of a film of the insulator. The film was melted and quenched alone by the learned potential PET-MAD, with every mass set to 25 u, and four hydrogens on each face, which extra anions balance (two H₂O in an oxide). Restraints kept it within 21 Å, the anions apart, and each hydrogen on an anion near its face. That potential, with D3's dispersion, laid the sheet on the film and set the stack's height. Then r²SCAN+rVV10 relaxed its atoms for up to about eight steps at Γ, and r²SCAN at one other k-point lined up the sheet and the film's middle by the potentials at their atoms. The insulator's edges are medians over 6 cells of the glass alone, which PET-MAD quenched and r²SCAN relaxed. They are from PBE0 with 1/ε∞ of exact exchange, in one snapshot of PET-MAD's zero-point and 300 K vibrations. The sheet is cut from the 2H crystal, as r²SCAN+rVV10 relaxes that. Its edges are the free sheet's in HSE06, each moved as spin–orbit coupling moves r²SCAN's. The code is our DFT code, but for the crystal, the spin–orbit shifts and the glass's ε∞, which are VASP's.", "check_against_measurements": {"summary": "This method failed its check, against 20 barriers for holes by photoemission on MoS₂ and WS₂ of one or more layers. A change of insulator was 1.31 eV off (root mean square), where 0.5 was allowed and predicting no change gives 1.28. The values were 1.0 eV off, and the worst, one each of TiO₂ and ZnO, 2.5 eV. Three changes of channel on silica were 0.95 eV off, against 0.57. Six conduction edges by internal photoemission were from 0.4 eV too low to 1.4 eV too high. These figures are from before hydrogen was tethered to the anions in the melt. The channel's gap, which the barrier for electrons subtracts, is unchecked, as are the density, the permittivity and the bonds.", "properties": {}}, "caveats": ["The barriers rest on the dipoles of the film's faces, which the potential and the assumed amount of hydrogen set, and the standard errors leave that out. The potential feels no long-range field, and nothing keeps a film unpolarised. So a stack's barriers are for the film's middle, between faces whose own can differ by 2 eV. An insulator that is grown on a sheet may meet it quite differently, and its screening of the sheet's gap isn't included.", "A stack has a gap if r²SCAN gives it over 0.3 eV at its one k-point. The others are averaged in, and the mean is unsound if they are the majority.", "By our own rule, a cell is partly crystallised if its cations' strongest Bragg peak is over half a perfect crystal's. Glassy ones have 0.15 to 0.4 of it, and some lie between.", "The hybrid's gaps of these glasses can miss those of real films by about 2 eV either way. Silica's is 9.9 eV against a measured 8.9 (Afanas'ev and Stesmans, 2000).", "The quick quench leaves defects in some films, such as molecules of water, or silicon with under four anions."], "against_photoemission": "This very pair wasn't compared. In the check's TiO₂ on monolayer MoS₂, the barrier for holes is within 0.1 eV of one group's measured value. In the check's TiO₂ on multilayer MoS₂, the barrier for holes is 2.49 eV above one group's measured value. Those two groups' measurements conflict by about 2.5 eV, once the calculated change with thickness is allowed for. This design may miss by another amount.", "this_stack": {"electron_barrier_ev": 0.92, "hole_barrier_ev": 2.892, "r2scan_gap_at_one_k_point_ev": 1.721}, "mean_of_all_stacks": {"electron_barrier_ev": 1.023, "hole_barrier_ev": 2.79, "percent_with_a_gap": 100.0}, "partly_crystallised": false, "strongest_bragg_peak_of_the_cations": 0.233, "closest_pair_across_without_hydrogen": {"atoms": "S–O", "angstrom": 2.98}, "hydrogens_on_no_anion": 0, "oxygens_with_two_or_more_hydrogens": 0, "silicons_with_under_four_anions": 0, "quench_ps": 13.8, "structure_from_learned_potential": {"lattice_angstrom": [[11.0, 0.0, 0.0], [-5.5, 9.526, 0.0], [0.0, 0.0, 26.697]], "sites_fractional": [["Mo", 0.1738, 0.6669, 0.0568], ["S", 0.8403, 0.335, 0.0003], ["S", 0.84, 0.3341, 0.116], ["Mo", 0.3391, 0.9994, 0.0573], ["S", 0.0062, 0.6665, 0.9989], ["S", 0.0097, 0.6681, 0.1151], ["Mo", 0.1727, 0.166, 0.0575], ["S", 0.8387, 0.8332, 0.9992], ["S", 0.8395, 0.8339, 0.1156], ["Mo", 0.3389, 0.4997, 0.0574], ["S", 0.0051, 0.1661, 0.9997], ["S", 0.0054, 0.1661, 0.1155], ["Mo", 0.5048, 0.833, 0.0578], ["S", 0.1726, 0.4994, 0.999], ["S", 0.1732, 0.5011, 0.1157], ["Mo", 0.5045, 0.3316, 0.0576], ["S", 0.173, 0.9999, 0.999], ["S", 0.1727, 0.9995, 0.1156], ["Mo", 0.6722, 0.6679, 0.0577], ["S", 0.3391, 0.3329, 0.9992], ["S", 0.339, 0.3332, 0.1158], ["Mo", 0.838, 0.9991, 0.0576], ["S", 0.5056, 0.6674, 0.9993], ["S", 0.5051, 0.6668, 0.1158], ["Mo", 0.6723, 0.1662, 0.0578], ["S", 0.3401, 0.834, 0.999], ["S", 0.3384, 0.8333, 0.1156], ["Mo", 0.8412, 0.5012, 0.0579], ["S", 0.5062, 0.1663, 0.9993], ["S", 0.5049, 0.1659, 0.1158], ["Mo", 0.0064, 0.8331, 0.0572], ["S", 0.6729, 0.5006, 0.0005], ["S", 0.6716, 0.4997, 0.1153], ["Mo", 0.0068, 0.3339, 0.0577], ["S", 0.671, 0.9986, 0.9999], ["S", 0.6719, 0.9995, 0.1161], ["Ti", 0.458, 0.318, 0.409], ["O", 0.106, 0.9261, 0.3345], ["O", 0.9388, 0.5069, 0.4429], ["O", 0.378, 0.5048, 0.4975], ["O", 0.4155, 0.4637, 0.2882], ["O", 0.0696, 0.6692, 0.3577], ["O", 0.8836, 0.0256, 0.6858], ["Si", 0.8345, 0.7377, 0.2538], ["Si", 0.1303, 0.7002, 0.7098], ["O", 0.1209, 0.3602, 0.5428], ["Ti", 0.7594, 0.4025, 0.461], ["Si", 0.7407, 0.1479, 0.8435], ["Ti", 0.7704, 0.9463, 0.5243], ["O", 0.4181, 0.0343, 0.4871], ["O", 0.5001, 0.7345, 0.3058], ["O", 0.9378, 0.6767, 0.842], ["O", 0.7158, 0.8333, 0.7455], ["O", 0.6383, 0.6238, 0.3469], ["O", 0.5876, 0.4893, 0.5526], ["Ti", 0.3187, 0.3, 0.685], ["Ti", 0.3817, 0.5646, 0.4349], ["O", 0.0466, 0.3991, 0.3719], ["O", 0.3849, 0.1579, 0.3736], ["O", 0.4045, 0.814, 0.6243], ["Ti", 0.6387, 0.3779, 0.7202], ["O", 0.1145, 0.7526, 0.7639], ["O", 0.5821, 0.1173, 0.8321], ["O", 0.2357, 0.3944, 0.7072], ["Ti", 0.066, 0.8423, 0.8121], ["O", 0.0623, 0.7666, 0.514], ["O", 0.222, 0.611, 0.2873], ["O", 0.007, 0.9217, 0.754], ["Ti", 0.3673, 0.8931, 0.4453], ["O", 0.872, 0.2914, 0.82], ["O", 0.8294, 0.6112, 0.5872], ["O", 0.6453, 0.7908, 0.6505], ["O", 0.3197, 0.6917, 0.3935], ["O", 0.4585, 0.2842, 0.4743], ["Ti", 0.3695, 0.1471, 0.5214], ["Ti", 0.7699, 0.6725, 0.5328], ["O", 0.6554, 0.6273, 0.8061], ["O", 0.1636, 0.0488, 0.4913], ["O", 0.278, 0.2512, 0.5476], ["Ti", 0.3518, 0.7498, 0.3254], ["O", 0.3806, 0.5936, 0.5795], ["O", 0.8189, 0.11, 0.3802], ["Ti", 0.8382, 0.6264, 0.6577], ["Ti", 0.0935, 0.5557, 0.4054], ["Si", 0.2846, 0.5361, 0.7398], ["O", 0.3124, 0.7707, 0.5028], ["O", 0.66, 0.7495, 0.5478], ["O", 0.0647, 0.2072, 0.4458], ["O", 0.2034, 0.4856, 0.7929], ["Si", 0.6949, 0.0786, 0.4214], ["O", 0.7097, 0.229, 0.4363], ["O", 0.1415, 0.6217, 0.5681], ["O", 0.5322, 0.9681, 0.4062], ["Ti", 0.5394, 0.7851, 0.5969], ["O", 0.9458, 0.0801, 0.5457], ["O", 0.4575, 0.6145, 0.7431], ["O", 0.7601, 0.3737, 0.529], ["O", 0.8769, 0.8466, 0.4966], ["O", 0.3032, 0.1567, 0.2741], ["O", 0.9649, 0.9282, 0.8449], ["O", 0.1198, 0.2137, 0.3319], ["O", 0.2299, 0.6307, 0.7118], ["O", 0.8868, 0.6976, 0.3049], ["O", 0.7601, 0.1627, 0.9047], ["Si", 0.6217, 0.6585, 0.7503], ["O", 0.7498, 0.5792, 0.4746], ["O", 0.7022, 0.4151, 0.6507], ["O", 0.3669, 0.4185, 0.3993], ["O", 0.1627, 0.2875, 0.2259], ["O", 0.6646, 0.6692, 0.2527], ["O", 0.9177, 0.908, 0.2477], ["O", 0.4247, 0.8169, 0.8419], ["O", 0.445, 0.0533, 0.6569], ["O", 0.6457, 0.956, 0.5681], ["Ti", 0.1019, 0.196, 0.5133], ["O", 0.1978, 0.8701, 0.4275], ["O", 0.8741, 0.6699, 0.207], ["Ti", 0.0114, 0.2218, 0.3828], ["Ti", 0.8991, 0.9873, 0.7983], ["Ti", 0.2926, 0.0363, 0.3227], ["O", 0.5792, 0.6811, 0.4347], ["Ti", 0.7578, 0.5461, 0.8302], ["Si", 0.3297, 0.9053, 0.6327], ["Ti", 0.6603, 0.3825, 0.5811], ["O", 0.4545, 0.3197, 0.7287], ["O", 0.9324, 0.8165, 0.6528], ["Ti", 0.0543, 0.3279, 0.8203], ["Si", 0.5497, 0.6189, 0.2978], ["O", 0.4131, 0.3961, 0.6309], ["Ti", 0.4121, 0.963, 0.8181], ["O", 0.1904, 0.5273, 0.4592], ["O", 0.0307, 0.1713, 0.7898], ["O", 0.9717, 0.6001, 0.6864], ["O", 0.6886, 0.5955, 0.7087], ["O", 0.7442, 0.4451, 0.7762], ["Ti", 0.0193, 0.9753, 0.6885], ["Ti", 0.4059, 0.4398, 0.5657], ["O", 0.6294, 0.9892, 0.6968], ["Si", 0.1957, 0.7719, 0.5421], ["Ti", 0.0509, 0.8752, 0.4661], ["Si", 0.7184, 0.9131, 0.6922], ["Si", 0.9974, 0.7647, 0.3505], ["O", 0.4984, 0.2171, 0.5717], ["Si", 0.5312, 0.0554, 0.7071], ["O", 0.2426, 0.9425, 0.8382], ["O", 0.7311, 0.0083, 0.4686], ["Ti", 0.2537, 0.2912, 0.2822], ["O", 0.1878, 0.1187, 0.6699], ["O", 0.2666, 0.9151, 0.5774], ["O", 0.9133, 0.7715, 0.4016], ["O", 0.4192, 0.9658, 0.7503], ["O", 0.097, 0.3199, 0.8849], ["Ti", 0.2248, 0.5406, 0.5299], ["Ti", 0.7055, 0.6389, 0.4097], ["O", 0.6481, 0.4364, 0.4027], ["O", 0.6358, 0.2141, 0.7223], ["O", 0.199, 0.8317, 0.6708], ["O", 0.6805, 0.4304, 0.8837], ["O", 0.7589, 0.0164, 0.8259], ["O", 0.3572, 0.916, 0.3116], ["H", 0.1246, 0.5849, 0.2896], ["H", 0.9799, 0.9573, 0.2752], ["H", 0.0841, 0.2025, 0.2131], ["H", 0.7978, 0.5846, 0.1935], ["H", 0.0286, 0.2528, 0.9078], ["H", 0.5099, 0.8123, 0.8405], ["H", 0.7337, 0.2284, 0.9173], ["H", 0.6835, 0.4607, 0.9179]]}, "structure_after_r2scan": {"lattice_angstrom": [[11.0, 0.0, 0.0], [-5.5, 9.526, 0.0], [0.0, 0.0, 26.697]], "sites_fractional": [["Mo", 0.1963, 0.6611, 0.0596], ["S", 0.8631, 0.3292, 0.0024], ["S", 0.863, 0.3282, 0.1188], ["Mo", 0.3622, 0.9941, 0.0599], ["S", 0.0293, 0.6613, 0.0012], ["S", 0.0316, 0.662, 0.1182], ["Mo", 0.196, 0.1609, 0.06], ["S", 0.862, 0.8279, 0.0014], ["S", 0.8624, 0.8286, 0.1183], ["Mo", 0.3625, 0.4941, 0.0601], ["S", 0.0289, 0.1609, 0.0018], ["S", 0.0288, 0.1605, 0.1183], ["Mo", 0.5289, 0.8277, 0.0603], ["S", 0.1964, 0.4941, 0.0014], ["S", 0.1965, 0.4952, 0.1186], ["Mo", 0.5276, 0.3263, 0.06], ["S", 0.1956, 0.9943, 0.0014], ["S", 0.1956, 0.994, 0.1186], ["Mo", 0.6955, 0.6622, 0.0602], ["S", 0.3619, 0.3273, 0.0013], ["S", 0.3621, 0.3272, 0.1187], ["Mo", 0.8615, 0.994, 0.0601], ["S", 0.5289, 0.6615, 0.0016], ["S", 0.5286, 0.661, 0.1189], ["Mo", 0.6955, 0.1609, 0.0603], ["S", 0.3631, 0.8281, 0.0013], ["S", 0.3618, 0.8275, 0.1185], ["Mo", 0.8638, 0.4955, 0.0604], ["S", 0.5291, 0.1607, 0.0014], ["S", 0.5283, 0.1603, 0.1186], ["Mo", 0.029, 0.8277, 0.0599], ["S", 0.6957, 0.4949, 0.0025], ["S", 0.6941, 0.4934, 0.1179], ["Mo", 0.03, 0.3285, 0.0603], ["S", 0.6948, 0.9937, 0.0019], ["S", 0.6954, 0.9943, 0.1189], ["Ti", 0.4563, 0.3216, 0.4078], ["O", 0.1026, 0.9287, 0.3343], ["O", 0.935, 0.5102, 0.4416], ["O", 0.375, 0.5067, 0.4966], ["O", 0.4137, 0.4648, 0.2898], ["O", 0.0672, 0.6715, 0.3569], ["O", 0.863, 0.0313, 0.6918], ["Si", 0.8304, 0.733, 0.2528], ["Si", 0.1235, 0.7026, 0.7092], ["O", 0.1196, 0.3611, 0.5423], ["Ti", 0.7556, 0.405, 0.4596], ["Si", 0.7274, 0.1467, 0.8423], ["Ti", 0.767, 0.9489, 0.5233], ["O", 0.4155, 0.0378, 0.4844], ["O", 0.4972, 0.7371, 0.304], ["O", 0.9273, 0.6712, 0.84], ["O", 0.7037, 0.8263, 0.7474], ["O", 0.6354, 0.6301, 0.347], ["O", 0.5852, 0.4924, 0.5544], ["Ti", 0.3075, 0.2974, 0.6856], ["Ti", 0.3805, 0.5692, 0.4343], ["O", 0.0444, 0.4022, 0.3709], ["O", 0.3817, 0.1577, 0.3743], ["O", 0.3991, 0.8148, 0.6212], ["Ti", 0.6322, 0.3779, 0.7184], ["O", 0.1098, 0.7602, 0.7626], ["O", 0.5689, 0.1189, 0.833], ["O", 0.2251, 0.3919, 0.7083], ["Ti", 0.0535, 0.8413, 0.8124], ["O", 0.0594, 0.767, 0.5114], ["O", 0.2173, 0.6096, 0.2873], ["O", 0.9966, 0.9259, 0.7556], ["Ti", 0.3653, 0.8952, 0.4428], ["O", 0.8567, 0.2884, 0.8169], ["O", 0.8336, 0.625, 0.5867], ["O", 0.6385, 0.7981, 0.6512], ["O", 0.3163, 0.6941, 0.3923], ["O", 0.4596, 0.2903, 0.4732], ["Ti", 0.3659, 0.1488, 0.5191], ["Ti", 0.7674, 0.6757, 0.5322], ["O", 0.6426, 0.6174, 0.8067], ["O", 0.1601, 0.0505, 0.489], ["O", 0.2742, 0.2515, 0.5451], ["Ti", 0.3486, 0.7513, 0.324], ["O", 0.3791, 0.5954, 0.5783], ["O", 0.817, 0.1116, 0.3787], ["Ti", 0.832, 0.6315, 0.6574], ["Ti", 0.0914, 0.5587, 0.4046], ["Si", 0.2743, 0.5346, 0.7409], ["O", 0.3109, 0.775, 0.5007], ["O", 0.6582, 0.7536, 0.5477], ["O", 0.0615, 0.2115, 0.4449], ["O", 0.1936, 0.4857, 0.794], ["Si", 0.6932, 0.081, 0.4197], ["O", 0.7074, 0.2309, 0.4351], ["O", 0.1403, 0.6253, 0.5665], ["O", 0.5312, 0.9706, 0.4039], ["Ti", 0.537, 0.7884, 0.596], ["O", 0.9426, 0.0803, 0.5451], ["O", 0.4471, 0.6093, 0.7435], ["O", 0.7579, 0.3782, 0.5277], ["O", 0.8734, 0.8477, 0.4953], ["O", 0.3009, 0.159, 0.2737], ["O", 0.9456, 0.9189, 0.8463], ["O", 0.121, 0.2153, 0.3326], ["O", 0.221, 0.6303, 0.7122], ["O", 0.8816, 0.6984, 0.3053], ["O", 0.7572, 0.1607, 0.903], ["Si", 0.6108, 0.6523, 0.7513], ["O", 0.7423, 0.5785, 0.474], ["O", 0.6961, 0.4225, 0.6485], ["O", 0.3641, 0.4216, 0.3992], ["O", 0.1627, 0.2966, 0.2267], ["O", 0.6606, 0.6665, 0.2519], ["O", 0.9116, 0.9021, 0.2446], ["O", 0.4167, 0.8211, 0.8285], ["O", 0.439, 0.0535, 0.6542], ["O", 0.6425, 0.9599, 0.567], ["Ti", 0.0979, 0.1966, 0.5117], ["O", 0.1955, 0.8727, 0.4258], ["O", 0.8718, 0.6585, 0.2091], ["Ti", 0.0093, 0.2251, 0.3814], ["Ti", 0.8871, 0.9875, 0.8004], ["Ti", 0.2896, 0.039, 0.3224], ["O", 0.577, 0.6859, 0.4352], ["Ti", 0.7477, 0.5385, 0.83], ["Si", 0.3238, 0.9053, 0.6305], ["Ti", 0.6549, 0.3806, 0.5799], ["O", 0.4472, 0.3153, 0.7273], ["O", 0.9189, 0.8226, 0.6562], ["Ti", 0.0406, 0.3308, 0.8218], ["Si", 0.5473, 0.6212, 0.2971], ["O", 0.3984, 0.3899, 0.6302], ["Ti", 0.3966, 0.9708, 0.8167], ["O", 0.187, 0.5289, 0.4586], ["O", 0.0226, 0.1712, 0.7954], ["O", 0.9635, 0.6029, 0.6864], ["O", 0.6788, 0.5936, 0.7085], ["O", 0.735, 0.4406, 0.7748], ["Ti", 0.0012, 0.9819, 0.6914], ["Ti", 0.4008, 0.4395, 0.5653], ["O", 0.5931, 0.9666, 0.7057], ["Si", 0.1933, 0.7743, 0.5398], ["Ti", 0.0473, 0.8765, 0.464], ["Si", 0.6991, 0.9107, 0.6966], ["Si", 0.9946, 0.7667, 0.3498], ["O", 0.4934, 0.2174, 0.5703], ["Si", 0.5179, 0.0602, 0.7069], ["O", 0.2265, 0.9425, 0.8405], ["O", 0.7279, 0.0096, 0.4672], ["Ti", 0.2516, 0.2935, 0.2818], ["O", 0.1724, 0.1177, 0.6713], ["O", 0.2622, 0.9174, 0.575], ["O", 0.911, 0.7716, 0.4014], ["O", 0.3988, 0.9982, 0.7496], ["O", 0.0637, 0.3281, 0.8883], ["Ti", 0.2217, 0.5411, 0.5291], ["Ti", 0.7016, 0.6416, 0.4094], ["O", 0.6462, 0.4396, 0.401], ["O", 0.6396, 0.218, 0.7158], ["O", 0.1932, 0.8288, 0.6682], ["O", 0.6753, 0.4224, 0.8834], ["O", 0.7402, 0.0125, 0.8238], ["O", 0.3528, 0.9175, 0.3112], ["H", 0.1207, 0.5882, 0.2881], ["H", 0.9789, 0.9562, 0.2702], ["H", 0.0933, 0.2272, 0.2045], ["H", 0.7957, 0.5761, 0.1938], ["H", 0.979, 0.2686, 0.9074], ["H", 0.5104, 0.8335, 0.8299], ["H", 0.7539, 0.2386, 0.9184], ["H", 0.6767, 0.4499, 0.918]]}, "definitions": "The barrier for holes is the channel's valence edge less the insulator's, and that for electrons is the insulator's conduction edge less the channel's. By our own rule, the glass's valence edge passes over one filled level for every 20 anions, which in oxides usually puts it 0.2 to 0.7 eV under the highest, and with nitrogen can put it further. Its conduction edge passes over up to as many empty levels that are spread over fewer than ten atoms.", "run_times": ["r²SCAN and HSE06 on the channel in our DFT code, 2 runs (3 to 12 atoms): 8 to 30 s each on 16 vCPUs (AMD EPYC, Intel Xeon).", "melt, quench and vibrations of the glass with PET-MAD, 6 runs (108 atoms): 1,566 to 6,342 s each on 4 vCPUs (AMD EPYC, Intel Xeon).", "r²SCAN relaxation of the glass in our DFT code, 6 runs (108 atoms): 240 to 844 s each on 16 vCPUs (AMD EPYC, Intel Xeon).", "levels of the glass in our DFT code, once with HSE06 and twice with dielectric-dependent PBE0, 6 runs (108 atoms): 323 to 597 s each on 16 vCPUs (AMD EPYC, Intel Xeon).", "melt and quench of the film with PET-MAD, 16 runs (132 atoms): 2,001 to 2,601 s each on 4 vCPUs (AMD EPYC).", "relaxation of the sheet on the film with PET-MAD and D3, 16 runs (168 atoms): 571 to 911 s each on 4 vCPUs (AMD EPYC).", "r²SCAN+rVV10 relaxation of the stack in our DFT code, 16 runs (168 atoms): 74 to 304 s each on 16 vCPUs (AMD EPYC, Intel Xeon)."]}